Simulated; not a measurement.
{"formula": "Cs2Rb3PuO6", "space_group": "C2/m", "property": "magnetic ordering temperature, exchange couplings and magnons", "method": {"name": "r²SCAN+U (U = 1 eV on Pu) fit to collinear orders' energies, with a classical Monte Carlo", "program": "The DFT code and UppASD 6.0.2", "known_error": "Our tests had too few crystals with such spins to give its error."}, "notes": ["These values belong to the calculated collinear order, which may well not be the real one, and another order would have others.", "The couplings are from the energies of collinear orders, with the relaxed crystal held. 10 runs were made, in cells of up to 24 atoms. The k-meshes have 18 to 24 points.", "The Curie–Weiss temperature is much rougher than an ordering temperature, and can have the wrong sign where couplings compete.", "With the same couplings, quantum spins S would have mean-field and Curie–Weiss temperatures (S + 1)/S times as large as these classical ones.", "With a U the couplings and magnons may still be too strong. Classical spins order too low, which can hide that in the temperature.", "The remaining notes are on the crystal's structure and ground state.", "With spin–orbit coupling a gap in r²SCAN+U is usually too narrow, so it needn't be nearer the real one than the gap without.", "r²SCAN+U can choose the wrong magnetic order, or give one to a crystal that really has none."], "caution": "Some of these results are doubtful; see the notes after them.", "structure": {"cell": {"a": 7.073, "b": 12.178, "c": 6.597, "beta": 111.65}, "sites": [["Cs", "4g", 0, 0.1674, 0], ["Rb", "2c", 0, 0, 0.5], ["Rb", "4h", 0, 0.34, 0.5], ["Pu", "2b", 0, 0.5, 0], ["O", "4i", 0.3299, 0, 0.1871], ["O", "8j", 0.181, 0.3829, 0.1952]], "relaxed_in": "r²SCAN+U (U = 1 eV on Pu)", "starting_structure": "a calculated one from the Alexandria database"}, "values": {"curie_temperature_K": null}, "ground_state": {"method": "r²SCAN+U", "program": "dft", "energy_above_hull_meV_per_atom": 13, "magnetic_order": "ferromagnetic", "kind_of_order_is_decided_in_this_method": false}, "notes_on_the_results": {"notes": ["Because of the f moments of Pu, none of the figures below is given as a value.", "They are fitted to E = −Σ J e·e over pairs of unit vectors, so a positive J favours parallel spins. There are 5 couplings, out to 8.7 Å, which take in those of longer bonds. They have as many terms as there are energies, so nothing tests the fit. The spins are Pu 1.0 μB, as their shares of the net moment when all are parallel. Spin–orbit coupling is left out, and the functional describes the f moments of Pu badly, so what follows may be far from the truth.", "The chief couplings in meV, each with the first atom's number of such neighbours: Pu–Pu +0.01 (2 at 6.60 Å), 0.00 (4 at 7.04 Å), 0.00 (2 at 7.07 Å), −0.01 (2 at 7.69 Å), −0.01 (4 at 8.71 Å).", "All of one atom's couplings add up to: Pu −0.01 meV.", "Cooled in UppASD, the model ends in a spiral with a period of about 14 Å, 0.03 meV per spin below this order. In that state the Pu–Pu pairs at 7.69 Å that are parallel in this order have a mean cosine of −0.99, and the Pu–Pu pairs at 8.71 Å that are parallel in this order have a mean cosine of −0.50.", "In a classical Monte Carlo (UppASD) the cooled state orders at 0.10 K, against 0.18 K in mean field. That state isn't the collinear order that was calculated. The Curie–Weiss temperature is −0.05 K for these classical spins.", "The remaining notes are on the crystal's structure and ground state.", "The ground state's moments on plutonium are the spins alone, without the orbital moments that spin–orbit coupling brings. The real moments on plutonium, and their order, may be quite different, or they may vanish.", "The magnetic order is undecided, since the lowest states are too close to rank with confidence."]}, "run_times": {"this_property": ["r²SCAN+U single point, 8 runs (24 atoms, spin-polarised): from 18 s (18 k-points) to 43 s (24 k-points) on 16 vCPUs (Intel Xeon), summing to 3.8 min.", "r²SCAN+U single point, 2 runs (24 atoms, 18 k-points, spin-polarised): 79 s to 2.3 min each on 4 vCPUs (Intel Xeon).", "UppASD, classical Heisenberg Monte Carlo temperature scan with the model's ground state (1 spin and 7 couplings per cell, supercells of some thousands of spins): 45 s on 16 vCPUs (Intel Xeon).", "Together these used 87 vCPU-minutes."]}}